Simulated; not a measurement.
{"formula": "AgCuInCl6", "space_group": "C2", "property": "magnetic ground state among collinear orders", "method": {"name": "r²SCAN", "program": "dft", "known_error": "On insulators without a U in our tests, it told rightly whether a magnet has a net moment or is an antiferromagnet in 124 of 135, missed measured ordered moments by 0.4 μB on average, and gave an order to 9 of 22 that really have none. Its competing phases and elements may have used any of our builds. Put on one zero, their energies agreed within 0.13 meV per atom in nine of ten, but about one magnetic run in fifty ended in another state."}, "notes": ["The moments are spins alone, and a site's is that within a sphere whose radius is about 0.4 of its atom's shortest bond.", "A label such as Cl2 counts that element's sites, in the structure's order.", "r²SCAN binds monovalent Cu in halides too weakly against divalent Cu and the metal, by 0.3 to 0.5 eV for each Cu atom in our tests against measurement. So it makes the real CuCl, CuBr and CuI unstable, and halides with less Cu too stable."], "caution": "Some of these results are doubtful; see the notes after them.", "structure": {"cell": {"a": 6.201, "b": 11.249, "c": 5.993, "beta": 90.59}, "sites": [["Ag", "2a", 0, 0, 0], ["Cu", "2b", 0, 0.6686, 0.5], ["In", "2b", 0, 0.3384, 0.5], ["Cl", "4c", 0.155, 0.5017, 0.2633], ["Cl", "4c", 0.176, 0.8187, 0.2539], ["Cl", "4c", 0.1965, 0.1733, 0.278]], "relaxed_in": "r²SCAN", "starting_structure": "a calculated one from the Alexandria database"}, "values": {"magnetic_order": "ferromagnetic", "kind_of_order_is_decided_in_this_method": false, "net_moment_μB_per_formula_unit": 1.0, "magnetisation_T": 0.056, "site_moments_μB": {"Ag": 0.05, "Cu": 0.57, "Cl2": 0.04, "Cl3": 0.08, "Cl1": 0.04}, "list_of_orders_from_another_structure_or_filling": [{"order": "spins opposed in none of the Cu–Cu pairs at 5.99 Å, all at 6.20 Å and half at 6.42 Å", "energy_meV_per_magnetic_atom": -0.3}, {"order": "spins opposed in all of the Cu–Cu pairs at 5.99 Å, none at 6.20 Å and none at 6.42 Å", "energy_meV_per_magnetic_atom": 0.0}, {"order": "parallel spins", "energy_meV_per_magnetic_atom": 0}, {"order": "spins opposed in all of the Cu–Cu pairs at 5.99 Å, all at 6.20 Å and half at 6.42 Å", "energy_meV_per_magnetic_atom": 0.1}]}, "ground_state": {"method": "r²SCAN", "program": "dft", "energy_above_hull_meV_per_atom": 29}, "notes_on_the_results": {"notes": ["By their coarse meshes of k-points, the list's energies can be several meV off.", "The runs in the list of orders had another structure, spin state or filling of the orbitals than the ground state, so their energies don't measure the coupling of its spins.", "The lowest orders that were compared lie within 1 meV per magnetic atom of each other, so in this method the crystal would order only below about 10 K, if at all, unless other pairs of spins couple more strongly.", "The crystal's relaxation began in space group P312 with 9 atoms in the primitive cell, and didn't keep that symmetry.", "The magnetic order is undecided, since the lowest states are too close to rank with confidence. One of them has opposed spins and no net moment, and the values are for another.", "No state is clearly lower than this one, of those found from 19 collinear starts. The list's distances and energies, per Cu, are from rougher runs with fewer k-points, on one structure close to the final one. With the two compared states relaxed and with the full k-points, the best other state lies 0.3 meV per Cu lower. That is so slight that parallel spins are shown by convention. The list leaves out further states, from +0.2 up.", "The starting structure's symmetry leaves electrons in a partly filled degenerate level, so strains that split it were tried too, and led to this state.", "Parallel spins gain 91 meV per Cu on leaving the crystal's symmetry, under which the electrons share a degenerate level's orbitals equally. That comes from filling some of those orbitals rather than others, together with the distortion, and mostly from the filling if the atoms hardly move.", "Without a U, the gap in r²SCAN of a compound with moments on an open d shell can be several times too narrow."]}}